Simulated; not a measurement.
{"formula": "LiTbO2", "space_group": "Pnma", "property": "infrared spectrum", "method": {"name": "r²SCAN, from the harmonic vibrations at Γ and the Born charges", "program": "our DFT code", "known_error": "In our tests of r²SCAN on 200 measured infrared and Raman lines of 41 crystals, half of the frequencies were within 1.6% and nine in ten within 7%, soft ones worst, but no intensity was compared with a measurement; none of those tests used our PAW files with 4f in the core."}, "notes": ["By symmetry, the optical modes are 8Ag + 4B1g + 8B2g + 4B3g, seen in Raman spectra alone; 7B1u + 3B2u + 7B3u, seen in infrared spectra alone; and 4Au, seen in neither.", "Only a few kinds of bond are examined in naming a mode's motion, so it may also stretch others.", "The lines are at their harmonic, transverse frequencies. Stability away from Γ wasn't calculated. Intensities are areas, averaged over directions and for a mole of the formula as it's written. A relative one has the largest as 100, and is null where symmetry forbids the line. Brackets give the direction of the field that is absorbed. Only the main shares of the kinetic energy are given.", "The remaining notes are on the crystal's structure and ground state.", "Tb is calculated as trivalent, with its 4f electrons held in the core, so their moment and levels are left out. Its PAW file is pslibrary's, regenerated with an added f projector that was set by agreement with VASP.", "Tb's filled 4f level can really lie above the anions' bands, and narrow the gap greatly.", "The gap in r²SCAN is usually too narrow, unless a real 4f level lies inside it."], "caution": "The crystal's structure or ground state is in some doubt; see the notes after the results.", "structure": {"cell": {"a": 11.23, "b": 3.39, "c": 5.283}, "sites": [["Li", "4c", 0.0657, 0.25, 0.0961], ["Tb", "4c", 0.3596, 0.25, 0.0453], ["O", "4c", 0.0268, 0.25, 0.743], ["O", "4c", 0.2036, 0.25, 0.3029]], "relaxed_in": "r²SCAN", "starting_structure": "a calculated one from the Materials Project"}, "values": {"infrared_active_lines": 17, "strongest_line_cm-1": 245, "its_intensity_km_per_mol": 856, "total_intensity_km_per_mol": 2851, "highest_polar_longitudinal_frequency_cm-1": 704, "lines": [{"frequency_cm-1": 57, "symmetry": "Au", "relative_intensity": null, "raman_active": false, "kinetic_energy": "Tb 83%"}, {"frequency_cm-1": 76, "symmetry": "Ag", "relative_intensity": null, "raman_active": true, "kinetic_energy": "Tb 89%"}, {"frequency_cm-1": 80, "symmetry": "B3g", "relative_intensity": null, "raman_active": true, "kinetic_energy": "Tb 93%"}, {"frequency_cm-1": 92, "symmetry": "B1g", "relative_intensity": null, "raman_active": true, "kinetic_energy": "Tb 94%"}, {"frequency_cm-1": 115, "symmetry": "B3u (∥ a)", "relative_intensity": 2, "raman_active": false, "kinetic_energy": "Tb 76%, O 18%"}, {"frequency_cm-1": 143, "symmetry": "B2g", "relative_intensity": null, "raman_active": true, "kinetic_energy": "Tb 92%"}, {"frequency_cm-1": 147, "symmetry": "B1u (∥ c)", "relative_intensity": 0, "raman_active": false, "kinetic_energy": "Tb 95%"}, {"frequency_cm-1": 150, "symmetry": "B2g", "relative_intensity": null, "raman_active": true, "kinetic_energy": "Tb 96%"}, {"frequency_cm-1": 155, "symmetry": "Ag", "relative_intensity": null, "raman_active": true, "kinetic_energy": "Tb 78%"}, {"frequency_cm-1": 201, "symmetry": "Au", "relative_intensity": null, "raman_active": false, "kinetic_energy": "Li 85%", "motion": "stretches Li–O"}, {"frequency_cm-1": 202, "symmetry": "B2u (∥ b)", "relative_intensity": 0, "raman_active": false, "kinetic_energy": "Li 85%", "motion": "stretches Li–O"}, {"frequency_cm-1": 237, "symmetry": "B3u (∥ a)", "relative_intensity": 44, "raman_active": false, "kinetic_energy": "O 63%, Tb 27%"}, {"frequency_cm-1": 239, "symmetry": "B1u (∥ c)", "relative_intensity": 13, "raman_active": false, "kinetic_energy": "O 67%, Li 27%"}, {"frequency_cm-1": 245, "symmetry": "B2u (∥ b)", "relative_intensity": 100, "raman_active": false, "kinetic_energy": "O 80%", "motion": "stretches Li–O"}, {"frequency_cm-1": 250, "symmetry": "Ag", "relative_intensity": null, "raman_active": true, "kinetic_energy": "O 75%, Tb 23%"}, {"frequency_cm-1": 255, "symmetry": "Au", "relative_intensity": null, "raman_active": false, "kinetic_energy": "O 88%", "motion": "stretches Li–O"}, {"frequency_cm-1": 278, "symmetry": "B3g", "relative_intensity": null, "raman_active": true, "kinetic_energy": "O 64%, Li 32%", "motion": "stretches Li–O"}, {"frequency_cm-1": 279, "symmetry": "B1g", "relative_intensity": null, "raman_active": true, "kinetic_energy": "O 62%, Li 35%", "motion": "stretches Li–O"}, {"frequency_cm-1": 306, "symmetry": "B1u (∥ c)", "relative_intensity": 22, "raman_active": false, "kinetic_energy": "O 86%"}, {"frequency_cm-1": 315, "symmetry": "B2g", "relative_intensity": null, "raman_active": true, "kinetic_energy": "O 94%"}, {"frequency_cm-1": 328, "symmetry": "B3u (∥ a)", "relative_intensity": 12, "raman_active": false, "kinetic_energy": "O 86%"}, {"frequency_cm-1": 341, "symmetry": "Ag", "relative_intensity": null, "raman_active": true, "kinetic_energy": "Li 51%, O 47%", "motion": "stretches Li–O"}, {"frequency_cm-1": 354, "symmetry": "B2g", "relative_intensity": null, "raman_active": true, "kinetic_energy": "Li 84%, O 16%", "motion": "stretches Li–O"}, {"frequency_cm-1": 364, "symmetry": "B1g", "relative_intensity": null, "raman_active": true, "kinetic_energy": "Li 50%, O 49%"}, {"frequency_cm-1": 367, "symmetry": "B3g", "relative_intensity": null, "raman_active": true, "kinetic_energy": "Li 66%, O 34%"}, {"frequency_cm-1": 374, "symmetry": "B3g", "relative_intensity": null, "raman_active": true, "kinetic_energy": "O 96%"}, {"frequency_cm-1": 384, "symmetry": "B2u (∥ b)", "relative_intensity": 19, "raman_active": false, "kinetic_energy": "O 97%"}, {"frequency_cm-1": 391, "symmetry": "B2g", "relative_intensity": null, "raman_active": true, "kinetic_energy": "O 94%"}, {"frequency_cm-1": 391, "symmetry": "B1u (∥ c)", "relative_intensity": 10, "raman_active": false, "kinetic_energy": "O 65%, Li 29%"}, {"frequency_cm-1": 391, "symmetry": "B1g", "relative_intensity": null, "raman_active": true, "kinetic_energy": "O 84%"}, {"frequency_cm-1": 393, "symmetry": "Au", "relative_intensity": null, "raman_active": false, "kinetic_energy": "O 97%"}, {"frequency_cm-1": 396, "symmetry": "Ag", "relative_intensity": null, "raman_active": true, "kinetic_energy": "O 71%, Li 24%"}, {"frequency_cm-1": 415, "symmetry": "B3u (∥ a)", "relative_intensity": 1, "raman_active": false, "kinetic_energy": "O 97%"}, {"frequency_cm-1": 433, "symmetry": "B3u (∥ a)", "relative_intensity": 34, "raman_active": false, "kinetic_energy": "Li 88%", "motion": "stretches Li–O"}, {"frequency_cm-1": 483, "symmetry": "Ag", "relative_intensity": null, "raman_active": true, "kinetic_energy": "O 77%, Li 22%"}, {"frequency_cm-1": 493, "symmetry": "B2g", "relative_intensity": null, "raman_active": true, "kinetic_energy": "O 82%, Li 16%", "motion": "stretches Li–O"}, {"frequency_cm-1": 496, "symmetry": "B1u (∥ c)", "relative_intensity": 25, "raman_active": false, "kinetic_energy": "O 96%"}, {"frequency_cm-1": 498, "symmetry": "Ag", "relative_intensity": null, "raman_active": true, "kinetic_energy": "O 98%"}, {"frequency_cm-1": 519, "symmetry": "B1u (∥ c)", "relative_intensity": 27, "raman_active": false, "kinetic_energy": "Li 74%, O 24%", "motion": "stretches Li–O"}, {"frequency_cm-1": 569, "symmetry": "B3u (∥ a)", "relative_intensity": 12, "raman_active": false, "kinetic_energy": "Li 85%", "motion": "stretches Li–O"}, {"frequency_cm-1": 603, "symmetry": "B2g", "relative_intensity": null, "raman_active": true, "kinetic_energy": "Li 64%, O 35%", "motion": "stretches Li–O"}, {"frequency_cm-1": 606, "symmetry": "B3u (∥ a)", "relative_intensity": 5, "raman_active": false, "kinetic_energy": "O 96%"}, {"frequency_cm-1": 619, "symmetry": "Ag", "relative_intensity": null, "raman_active": true, "kinetic_energy": "Li 92%", "motion": "stretches Li–O"}, {"frequency_cm-1": 622, "symmetry": "B1u (∥ c)", "relative_intensity": 6, "raman_active": false, "kinetic_energy": "Li 57%, O 41%", "motion": "stretches Li–O"}, {"frequency_cm-1": 677, "symmetry": "B2g", "relative_intensity": null, "raman_active": true, "kinetic_energy": "O 69%, Li 27%", "motion": "stretches Li–O"}]}, "ground_state": {"method": "r²SCAN", "program": "our DFT code", "energy_above_hull_meV_per_atom": 0, "magnetic_order_without_4f_moments": "none"}, "notes_on_the_results": {"notes": ["The Born charges, as means over directions and each element's atoms, are 1.00 for Li, 3.76 for Tb and −2.38 for O. A line's dipole needn't follow from the mean Born charges, since their principal values run from −3.23 to −1.49 for O.", "The remaining notes are on the crystal's structure and ground state.", "Only estimates put some other structures of this formula higher, so one may still be lower. They rest on stored DFT results in VASP's r²SCAN, shifted by a fit to the scale of our DFT code's r²SCAN. Only the shift depends on structures that a learned potential relaxed."]}, "run_times": {"this_property": ["Our DFT code, r²SCAN DFPT Γ-point phonons, permittivity and Born charges with their ground state (16 atoms, 48 k-points, 192-point k-mesh for the field's response in a reduced basis, 448-point k-mesh for the sum of the electric susceptibility): 13 min on 4 vCPUs (Intel Xeon 6975P-C)."]}}